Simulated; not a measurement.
{"formula": "BaAgF4", "space_group": "C2/c", "property": "orbital make-up of the electronic states", "method": {"name": "r²SCAN, with Löwdin's projections of the states", "program": "our DFT code", "known_error": "In our tests on 61 crystals, our DFT code and VASP agreed within 0.05 eV on a centre and 1 point on a share nine times in ten, but another choice of orbitals often changes a share by 10 to 60% of itself, and typically moves a centre by 0.1 eV, or by 0.3 for an early metal's d and 0.7 for a metal's p."}, "notes": ["Our DFT code projects the states on free atoms' orbitals, made orthogonal by Löwdin's method, and our own script averages over energy, so counts and shares are approximate.", "A shell's centre is the mean energy of the middle 80% of its filled states, over all its element's atoms, and its marks are the means around their 10% and 90% points. Its count includes its share of the bonds, so a formally empty shell has one too.", "What a shell has below the lowest energy that is counted, as in the 2s bands of N, O and F, is left out, so its count can be short.", "Energies are from the valence-band top, and states are counted down to −12 eV, or −17 for Ba 5p. A shell may have gaps between its marks, so its centre is a mean and needn't be a level. Weight in a distant band can pull a mark far out, and the centre too.", "The shares of the highest filled and the lowest empty state are means over any states that are degenerate with them. Those within 0.3 eV can differ, since a flatter band nearby can outweigh that state.", "The rest of the states lies in shells that aren't named, such as most elements' outer s, or in no orbital, as between the atoms. Most metals' empty p shells aren't projected on, so their neighbours' counts and shares take in part of that weight.", "The empty d shell of Ba is projected on for the shares, and not for the counts.", "The d shell of Ba is wide enough to take in part of the neighbours' states, so its weight in the filled states can be too high.", "These states are calculated without spin–orbit coupling, which would split Ba 5p.", "The remaining notes are on the crystal's structure and ground state.", "r²SCAN can choose the wrong magnetic order, or give one to a crystal that really has none."], "caution": "The crystal's structure or ground state is in some doubt; see the notes after the results.", "structure": {"cell": {"a": 10.943, "b": 4.764, "c": 7.81, "beta": 105.99}, "sites": [["Ag", "4c", 0.25, 0.25, 0], ["Ba", "4e", 0, 0.2572, 0.25], ["F", "8f", 0.0501, 0.2474, 0.9341], ["F", "8f", 0.2444, 0.0943, 0.3365]], "relaxed_in": "r²SCAN", "starting_structure": "a calculated one from the Alexandria database"}, "values": {"filled_shells": {"Ag 4d": {"electrons_per_atom": 9.3, "centre_eV": -2.8, "lower_mark_eV": -4.9, "upper_mark_eV": -1.0}, "Ba 5p": {"electrons_per_atom": 5.9, "centre_eV": -10.37, "lower_mark_eV": -10.5, "upper_mark_eV": -9.3}, "F 2p": {"electrons_per_atom": 5.7, "centre_eV": -3.06, "lower_mark_eV": -4.7, "upper_mark_eV": -1.5}}, "shares_within_0.3_eV_of_the_valence_band_top_percent": {"F 2p": 53, "Ag 4d": 44, "Ba 5d": 1, "the rest": 2}, "shares_within_0.3_eV_of_the_conduction_band_bottom_percent": {"Ag 4d": 55, "F 2p": 42, "Ba 5d": 1, "the rest": 3}, "shares_of_the_highest_filled_state_percent": {"F 2p": 55, "Ag 4d": 43, "the rest": 1}, "shares_of_the_lowest_empty_state_percent": {"Ag 4d": 55, "F 2p": 40, "Ba 5d": 2, "the rest": 3}, "other_spins_edge_below_the_valence_band_top_eV": 0.83, "other_spins_edge_above_the_conduction_band_bottom_eV": 3.26, "top_and_bottom_have_opposite_spins": true}, "ground_state": {"method": "r²SCAN", "program": "our DFT code", "energy_above_hull_meV_per_atom": 43, "magnetic_order": "ferromagnetic", "kind_of_order_is_decided_in_this_method": false}, "notes_on_the_results": {"notes": ["The highest energy at which Ba 5p holds most of the states is −10.10 eV, and the next band begins 4.25 eV above that.", "The remaining notes are on the crystal's structure and ground state.", "The crystal lies 43 meV per atom above another structure of this formula, one from OQMD in space group I4/mcm.", "The magnetic order is undecided, since the lowest states are too close to rank with confidence.", "Without a U, the gap in r²SCAN of a compound with moments on an open d shell can be several times too narrow."]}, "run_times": {"this_property": ["Our DFT code, r²SCAN single point with density of states, 2 runs (12 atoms, 144 k-points, 1,352-point k-mesh for the density of states, spin-polarised): 55 to 60 s each on 16 vCPUs (AMD EPYC).", "Of these, the runs added for the analysis of the shells (methods run: r²SCAN) used 15 vCPU-minutes.", "Of these, the runs added for the analysis of the band edges (methods run: r²SCAN) used 16 vCPU-minutes.", "A calculation may also rest on runs that weren't added for it."]}}